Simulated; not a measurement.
{"formula": "MgTi3N4", "space_group": "Cmmm", "property": "pair of antisites", "of": {"defect": "Mg and Ti on each other's sites", "charge": 0}, "method": {"name": "r²SCAN supercell, relaxed in a fixed cell", "program": "dft", "known_error": "It wasn't checked against measurement; in our tests larger cells changed it by up to 0.52 eV, and may change it by more where the two atoms aren't neighbours or leave their sites."}, "notes": ["Two nearby atoms of unlike elements, from among Mg and Ti, were exchanged in a supercell of 96 atoms that repeats every 10.4 Å, and all atoms were relaxed in the fixed cell.", "An element's sites are numbered in the order in which the structure lists them."], "structure": {"cell": {"a": 6.01, "b": 8.48, "c": 2.995}, "sites": [["Mg", "2a", 0, 0, 0], ["Ti", "2b", 0.5, 0, 0], ["Ti", "4f", 0.25, 0.25, 0.5], ["N", "4h", 0.2583, 0, 0.5], ["N", "4i", 0, 0.2521, 0]], "relaxed_in": "r²SCAN", "starting_structure": "a calculated one from the Alexandria database"}, "values": {"energy_to_exchange_two_nearby_atoms_eV": 0.06}, "ground_state": {"method": "r²SCAN", "program": "dft", "energy_above_hull_meV_per_atom": 0, "magnetic_order": "none"}, "notes_on_the_results": {"notes": ["The cheapest pair is Mg–Ti2 (3.00 Å), whose exchange takes 0.06 eV.", "The mean distance to the atoms that were nearest to each site goes from 2.15 to 2.12 Å with Ti on Mg's site (6 N) and from 2.12 to 2.16 Å with Mg on Ti2's site (6 N).", "A learned potential (PET-OMat) gave DFT its first guesses, and found no other low minimum by pushing the atoms around this pair, leaving aside any in which it goes back. Also relaxed: Mg–Ti1 (3.00 Å), 0.09 eV higher."]}, "run_times": {"this_property": ["The learned potential PET-OMat, relaxations of a supercell with an antisite pair (96 atoms, 2 defect positions): 25 s on 16 vCPUs (Intel Xeon).", "r²SCAN relaxation in a fixed cell, 2 runs (96 atoms, 3×3×3 k-mesh, 4 steps): 53 to 95 s each on 16 vCPUs (AMD EPYC).", "r²SCAN relaxation in a fixed cell (96 atoms, 3×3×3 k-mesh, 4 steps): 6 s on one H100 GPU.", "r²SCAN single point, 3 runs (96 atoms): from 2.4 min (3×3×3 k-mesh, spin-polarised) to 10 min (192 k-points) on 16 vCPUs, summing to 16 min.", "r²SCAN single point, 2 runs (96 atoms, 3×3×3 k-mesh, spin-polarised): 2.3 to 2.7 min each on 4 vCPUs.", "r²SCAN single point (96 atoms, 192 k-points): 8 s on one H100 GPU.", "r²SCAN single point, 2 runs (8 atoms): 4 s (324 k-points) and 16 s (2,304 k-points) on 4 vCPUs (Intel Xeon 6975P-C).", "Together these used 5.4 vCPU-hours and 14 s of an H100.", "Its runs, timed or not, include those on the perfect crystal."]}}